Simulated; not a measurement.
{"formula": "Fr3Mn2O8", "space_group": "R-3m", "property": "relaxed structure and formation energy", "method": {"name": "r²SCAN+U (U = 1.7 eV on Mn)", "program": "dft", "known_error": "On oxides and halides with a U in our tests, it missed measured formation enthalpies by 0.03 eV per atom and volumes by 1% on average."}, "notes": ["DFT took every step of the relaxation. No distortion of lower symmetry was looked for, except any that an order of spins or orbitals brings, so the crystal may be unstable against one.", "The values with spin–orbit coupling rest on a further run, with no atom moved and the spins started along c. All the others leave it out.", "The hull is built from a list of measured and predicted phases of these elements, in the same method. Most of those were relaxed by a learned potential and then loosely by DFT, which in a few left the potential's cell as it was.", "The energies of the metals with a U, and of O₂, F₂ and Cl₂, each have a shift that is fitted to measured formation enthalpies.", "The states at the Fermi level are averaged over about 0.1 eV.", "A label such as Fr1 counts that element's sites, in the structure's order.", "The formation energy is relative to bcc Fr (a calculated form, as the solid has never been made), Mn's fitted energy and O₂'s fitted energy.", "Nearly all the compounds of Fr from which the hull is built are copies of like elements' compounds, so a missing competing phase is likelier than usual.", "Francium has no stable isotope, so this crystal is radioactive.", "r²SCAN+U can choose the wrong magnetic order, or give one to a crystal that really has none."], "caution": "Some of these results are doubtful; see the notes after them.", "values": {"formation_energy_eV_per_atom": -1.531, "energy_above_hull_meV_per_atom": 27, "band_gap_eV": 0.0, "states_at_fermi_level_per_eV_per_atom": 0.53, "unenhanced_sommerfeld_coefficient_mJ_per_K2_per_mol_of_atoms": 1.24, "density_g_per_cm3": 5.56, "volume_Å3_per_atom": 20.84, "magnetic_order": "ferromagnetic", "kind_of_order_is_decided_in_this_method": false, "net_moment_μB_per_formula_unit": 1.0, "formation_energy_with_spin_orbit_eV_per_atom": -1.533, "band_gap_with_spin_orbit_eV": 0.0, "states_at_fermi_level_with_spin_orbit_per_eV_per_atom": 0.53, "dimensions_of_bonding": 3, "is_polar": false, "nearest_neighbours_Å": {"Mn–O": 1.61, "Fr–O": 3.15}, "neighbours": {"Fr1": "12 O (6 at 3.15 and 6 at 3.64 Å)", "Fr2": "10 O (1 at 3.18, 6 at 3.23 and 3 at 3.31 Å)", "Mn": "4 O (1 at 1.61 and 3 at 1.62 Å) [MnO₄ tetrahedron]", "O1": "1 Mn at 1.61 Å and 4 Fr (1 at 3.18 and 3 at 3.64 Å)", "O2": "1 Mn at 1.62 Å and 4 Fr (1 at 3.15, 2 at 3.23 and 1 at 3.31 Å)"}, "shortest_distances_of_other_pairs_Å": {"Fr–Mn": 3.83}, "lowest_mixture_of_other_formulas": [{"formula": "Fr2MnO4", "space_group": "P2_12_12_1", "share_of_atoms": 0.615, "formation_energy_eV_per_atom": -1.655, "structure_is_by_analogy": true}, {"formula": "FrMn3O6", "space_group": "C2", "share_of_atoms": 0.22, "formation_energy_eV_per_atom": -1.954, "structure_is_by_analogy": true}, {"formula": "Fr(O2)2", "space_group": "Cmce", "share_of_atoms": 0.165, "formation_energy_eV_per_atom": -0.67, "structure_is_by_analogy": true}], "energy_above_that_mixture_meV_per_atom": 27}, "structure": {"cell": {"a": 6.298, "c": 23.663}, "sites": [["Fr", "3a", 0, 0, 0], ["Fr", "6c", 0, 0, 0.2068], ["Mn", "6c", 0, 0, 0.4095], ["O", "6c", 0, 0, 0.3414], ["O", "18h", 0.1401, 0.8599, 0.5676]], "relaxed_in": "r²SCAN+U (U = 1.7 eV on Mn)", "before_relaxation": {"source": "a guess, made by putting other elements into another crystal's structure, with its cell estimated from like compounds, by learned potentials and a fit to DFT's volumes", "space_group": "R-3m", "cell": {"a": 6.351, "c": 23.819}, "sites": [["Fr", "3a", 0, 0, 0], ["Fr", "6c", 0, 0, 0.2059], ["Mn", "6c", 0, 0, 0.4111], ["O", "6c", 0, 0, 0.3419], ["O", "18h", 0.1415, 0.8585, 0.5651]]}}, "notes_on_the_results": {"notes": ["No other structure of this formula was found to lie lower.", "The magnetic order is undecided, since the lowest states are too close to rank with confidence.", "In its magnetic order, a distortion strains the crystal by up to 0.5% and shifts atoms by up to 0.03 Å, which is averaged out in the structure that is given.", "Occupations of the d shells' natural orbitals, out of 1 for each spin, with U = 1.7 eV on Mn: Mn, majority 0.79, 0.54, 0.52 × 2, 0.50 and minority 0.48 × 3, 0.45, 0.41.", "The electrons with a U may settle in several states, and this is the lowest that a search found in this cell.", "The crystal comes out as a metal with its U, which suits insulators: a U favours moments, and an order of charges or orbitals that would open a gap can be missed."]}, "run_times": {"relaxation_and_ground_state": ["r²SCAN+U single point, 11 runs (13 atoms): from 25 s (18 k-points, spin-polarised, light settings) to 4.8 min (45 k-points, spin-polarised) on 4 vCPUs (Intel Xeon), summing to 14 min.", "r²SCAN+U single point, 25 runs (spin-polarised): from 21 s (13 atoms, 96 k-points, light settings) to 6.6 min (26 atoms, 256 k-points) on 16 vCPUs, summing to 32 min.", "r²SCAN+U single point (52 atoms, 128 k-points, spin-polarised): 12 min on 32 vCPUs (Intel Xeon).", "r²SCAN+U search for the lowest filling of the orbitals, 3 runs (13 atoms, spin-polarised, light settings): from 26 s (12 k-points) to 6.4 min (16 k-points) on 4 vCPUs, summing to 10 min.", "r²SCAN+U relaxation, 5 runs (13 atoms, spin-polarised): from 2.8 min (330 k-points, 2 steps) to 9.8 min (144 k-points, 9 steps) on 16 vCPUs (Intel Xeon), summing to 26 min.", "r²SCAN+U relaxation (26 atoms, 256 k-points, spin-polarised, 2 steps): 9.6 min on 32 vCPUs (Intel Xeon).", "r²SCAN+U single point with band energies, 2 runs (13 atoms, 8×8×8 k-mesh, spin-polarised): 2.2 min (bands at 10 k-points) and 3.5 min (bands at 214 k-points) on 16 vCPUs (Intel Xeon).", "r²SCAN+U single point with density of states (13 atoms, 75 k-points, 600-point k-mesh for the density of states, spin-polarised): 21 s on 16 vCPUs (AMD EPYC).", "r²SCAN+U+SOC single point with density of states (13 atoms, 75 k-points, 600-point k-mesh for the density of states): 2.9 min on 16 vCPUs (AMD EPYC).", "Together these used 31 vCPU-hours."]}}